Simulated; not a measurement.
{"formula": "HgCd3Cl8", "space_group": "R-3m", "property": "point defect", "of": {"defect": "Cd vacancy"}, "method": {"name": "r²SCAN+rVV10 supercell at one k-point, searched from several starting structures in PBEsol, corrected for its size, and set against HSE06's band edges", "program": "VASP 6.6.1, with our DFT code for the band edges and the permittivity, and pydefect 0.10.1 for the correction", "known_error": "This sort of defect wasn't checked systematically, but donors' levels deeper than 0.1 eV were 0.4 eV from measured ones on average, and anion vacancies' 0.6 eV, and localised holes were up to 0.8 eV too deep; formation energies were 0.5 eV off for Schottky and Frenkel pairs, nearly all in halides, and a like calculation of neutral oxygen vacancies was 0.8 eV off."}, "notes": ["Charges from +4 to −2 were calculated, in a supercell of 48 atoms whose images lie 10.6 Å apart. There, at one mean-value k-point, away from Γ, VASP relaxed 39 defect structures with PBEsol, and then, with r²SCAN+rVV10, the best at each charge that the defect held. A relaxation stops, often at its first step in the second functional, once it is predicted to gain under 4 meV more in the first or 8 meV in the second, and that gain is counted. One that runs out of steps may have up to 50 meV left. The size correction (after Kumagai and Oba) uses a static permittivity of 4.0 to 8.5 by axis.", "At a charge of 0 or above, the vacancy's holes can bond the anions around it in many ways. So further starting structures brought those anions together, or moved one towards the empty site. The most promising new structures, if any, were also relaxed in r²SCAN+rVV10, and count where it finds them clearly lower. A still lower one isn't ruled out.", "The remaining notes are on the crystal's structure and ground state.", "The gap of a halide in r²SCAN+rVV10 is typically 25 to 35% too narrow, by our tests."], "caution": "Some of these results are doubtful; see the notes after them.", "structure": {"cell": {"a": 7.7, "c": 17.432}, "sites": [["Hg", "3a", 0, 0, 0], ["Cd", "9e", 0.5, 0, 0], ["Cl", "6c", 0, 0, 0.2511], ["Cl", "18h", 0.1641, 0.8359, 0.5838]], "relaxed_in": "r²SCAN+rVV10", "starting_structure": "a calculated one from the Alexandria database"}, "values": {"host_band_gap_eV": 3.78, "stable_charges": [1, 0, -1, -2], "transition_levels": [{"charges": "+1/0", "above_valence_band_eV": 0.52, "below_conduction_band_eV": 3.26}, {"charges": "0/-1", "above_valence_band_eV": null, "below_conduction_band_eV": null}, {"charges": "-1/-2", "above_valence_band_eV": 1.9, "below_conduction_band_eV": 1.88, "kind": "hole localised at the defect"}], "formation_energy_with_fermi_level_at_valence_band_top_eV": {"+2": 2.79, "+1": 2.69, "0": 3.21, "-1": 4.05, "-2": 5.95}, "formation_energy_with_fermi_level_in_mid_gap_eV": 2.16, "growth_for_these_energies": {"chemical_potentials_from_elements_at_0_K_eV": {"Cd": -2.17}, "in_equilibrium_with": ["the phases into which the crystal would decompose, in its place", "solid CdCl₂ from the Materials Project", "solid HgCl₂ from the Materials Project", "solid HgCl from the Materials Project"]}, "unpaired_electrons": {"+1": 1, "0": 0, "-1": 1, "-2": 0}, "capture_of_a_carrier": {"charge_before": -1, "captures": "electron", "zero_phonon_line_eV": 1.88, "relaxation_energy_eV": 1.68, "mean_phonon_energy_meV": 23, "huang_rhys_factor": 71.6, "classical_barrier_to_nonradiative_capture_eV": 0.01, "emission_peak_if_radiative_eV": null, "emission_width_at_300_K_eV": null}}, "ground_state": {"method": "r²SCAN+rVV10", "program": "our DFT code", "energy_above_hull_meV_per_atom": 8, "magnetic_order": "none"}, "notes_on_the_results": {"notes": ["Aligned by the mean electrostatic potential, HSE06's valence-band top lies 0.55 eV below r²SCAN+rVV10's, and its conduction-band bottom 0.35 eV above r²SCAN+rVV10's, whose gap is 2.88 eV with the supercell's settings. These values leave out spin–orbit coupling, which narrows the ground state's gap by 0.04 eV. Unless it is said below, a deep level stays put while those edges move, so its depth changes by that edge's shift.", "The level (0/−1) isn't settled, since if the localised hole comes out too deep, it comes out too near the valence band. The crossing (0/−2) doesn't depend on that, and lies 1.37 eV above the valence-band top. At the level (−1/−2) the hole is localised on a pair of Cl that were 3.83 Å apart. Its energy is taken from the orbital that it empties, in the distorted cell with that orbital filled, since r²SCAN would spread it out, and moves with the valence-band top from r²SCAN to HSE06.", "At a charge of −2, its 6 nearest Cl (at first 2.64 Å away) move about 0.2 Å outwards. At a charge of 0, one Cl atom nearby moves 2.1 Å, into the empty site, and then has 1 Cl at 2.05 Å. At a charge of +1, with one unpaired electron and 90% of the atoms' spin on three Cl, one Cl atom nearby moves 2.3 Å, into the empty site, and then has 2 Cl at 2.11 to 2.52 Å. At a charge of −1 the defect has the localised hole. It is shared by two Cl, which close from 3.83 to 2.77 Å and hold 50% and 47% of its orbital.", "At a charge of +2 it or the atoms near it can rearrange, but the best such structure that was found misses being stable by 0.10 eV where it comes nearest: one Cl atom nearby moves 2.4 Å, into the empty site, and then has 4 Cl at 2.23 to 2.42 Å.", "By these energies the crystal can't form from Cl₂ at 1000 K and 1 bar (−1.20 eV for Cl), so, of the growths that its competing phases allow, the one that needs the least of that gas is taken, whether or not it is the best. These energies put the crystal 8 meV per atom above its competing phases of other formulas, which is within the functional's error, so it is taken as level with them, which narrows the chemical potentials' range or fixes them.", "At a charge of −1 the defect can capture an electron from the conduction-band bottom, which frees 1.88 eV. The atoms then move, by 8.3 amu^½ Å in mass-weighted distance, and give 1.68 eV to phonons, so the emission peaks at 0.20 eV. Of that relaxation, 0.32 eV is the correction for the cell's size, mostly for the ions' polarisation beyond it. The motion and its forces are only those within the cell. By the forces that set off that motion, the phonons' mean energy is 23 meV, and so the Huang–Rhys factor is 72. That makes the band 0.47 eV wide at half its height in the cold, and 0.72 eV at 300 K. The two states' parabolas cross 0.01 eV up, which is the classical barrier to capture without light. Any error in HSE06's gap passes into these energies. Stiff modes rule the phonons' mean energy, so the Huang–Rhys factor is a lower bound. By these energies so much of what the capture frees goes to phonons that it would hardly give light, so its peak and width are only for information. The electron is taken from its band's edge, though by this method it first traps itself in this crystal, by 0.49 eV, which would lower the zero-phonon line by as much. In our tests in GaN, this method's emission peaks were 0.15 to 0.9 eV too low.", "By this method a hole also traps itself in the perfect crystal, by 0.43 eV, so no more than the rest of its depth binds it to the defect.", "These numbers aren't settled, and are only for information. Counted from the valence-band top, the runs put the level (0/−1) at 0.84 eV.", "With the Fermi level less than 0.80 eV below the conduction-band bottom its energy is below zero, so it would form until it had pushed the Fermi level back.", "The level (+1/0) lies inside r²SCAN's own valence band, and would leave the gap if it moved with that edge to HSE06's. By this method, the last hole at a charge of +1 is bound hardly more deeply, if at all, than one that traps itself in the perfect crystal, which gains 0.43 eV with its self-interaction avoided. So it may belong or pass to the host, and that charge may not be stable. Only the nearest neighbours are listed, so longer bonds may be left out. HSE06 often makes so wide a gap too narrow, by a few tenths of an eV or, in the widest, by over 2 eV, so levels may lie further from one edge or both than is given, and one just inside the true gap may be missed. The edges' error also passes into the formation energies of charged states, and of those with a shallow or localised carrier."]}, "run_times": {"this_property": ["Our DFT code, r²SCAN single point, 2 runs (12 atoms): 9 s (50 k-points) and 17 s (5×5×5 k-mesh) on 4 vCPUs (Intel Xeon).", "Our DFT code, r²SCAN single point with band energies, 3 runs (12 atoms): from 5 s (50 k-points, bands at 4 k-points) to 10 s (50 k-points, bands at 49 k-points) on 4 vCPUs, summing to 23 s.", "Our DFT code, HSE06 single point with band energies (12 atoms, 50 k-points, bands at 1 k-point): 35 s on 16 vCPUs (AMD EPYC).", "Our DFT code, r²SCAN DFPT Γ-point phonons, permittivity and Born charges with their ground state (12 atoms, 4×4×4 k-mesh, further k-points of its own for the field's response): 29 s on 16 vCPUs (AMD EPYC).", "pydefect, finite-size charge corrections, 44 runs: 2 to 4 s each on 4 vCPUs, summing to 2.0 min.", "Its runs, timed or not, include those on the perfect crystal, and any on an element, but not those behind its hull of competing phases."]}}